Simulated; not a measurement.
{"material": "amorphous Hf₆₉Zr₂₀Al₁₁ oxide", "family": "amorphous high-κ oxides", "design": {"base": "Hf", "second": "Al", "second_percent": 11, "third": "Zr", "third_percent": 20, "fourth": null, "fourth_percent": 0, "nitrogen": 0}, "nominal_atomic_percent": {"Al": 3.74, "Hf": 23.43, "O": 66.04, "Zr": 6.79}, "method": "One cell of this glass, which learned potentials quenched from the melt and DFT then relaxed. One cell's values scatter about the glass's. Springs kept the hot anions from pairing. So fast a quench leaves more disorder than a real glass has, and the composition may really crystallise or unmix. VASP then calculated the cells in r²SCAN+rVV10 at one k-point, without spin. A cell counts as relaxed if no force is over 0.15 eV/Å. A learned potential proposes how the ions follow a strain or a field, and directions in which it slides are pinned. That can leave one cell's modulus a fifth too high. The moduli are Voigt's averages, an upper bound. Neighbours are counted within 1.32 times the cation's usual distance to its three nearest anions, and their means are over the cations. The mean bond length averages each kind of bond's median. The formation energy is from the elements' crystals and molecules, whose runs had their own cutoff and k-meshes, with no correction. The electrons' responses are plain r²SCAN's. The spectrum is of independent electrons on a finer mesh, with the empty bands raised by HSE06's shift. Tauc's line is fitted where α is 30,000 to 200,000 per cm, and no gap is given where it ends well below the cells' lowest transitions. The index is at 633 nm, from ε∞ in a finite field, with that spectrum's dispersion.", "check_against_measurements": {"summary": "Against measurements on dense films and bulk glasses of oxides and oxynitrides, this method's mean error, and its root-mean-square error in a change, were: density 1% low and 5% (45 cases); Young's modulus 18% low and 21% (29 cases); index 1% high and 3% (34 cases); dielectric constant κ 3% low and 37% (76 cases); Tauc gap 13% low and 23% (31 cases, and 1 with no value). Over amorphous materials of all sorts, they were 1% high and 2% for 50 bond lengths, and 1% high and 13% for 53 coordination numbers. No formation energy or thermal conductivity was compared.", "properties": {"density": {"bar": "met", "least_change_taken_as_resolved": "12%"}, "Young's modulus": {"bar": "missed, with an error in a change of 21% (23% among films), against a bar of 11% and 64% for predicting no change", "least_change_taken_as_resolved": "26%"}, "refractive index": {"bar": "missed, with an error in a change of 4.1% among films, against a bar of 3.5% and 19% for predicting no change", "least_change_taken_as_resolved": "7%"}, "dielectric constant κ": {"bar": "missed, with an error in a change of 37% (45% among films), against a bar of 15% and 90% for predicting no change", "least_change_taken_as_resolved": "57%"}, "Tauc gap": {"bar": "missed, with an error in a change of 23%, against a bar of 9% and 39% for predicting no change", "least_change_taken_as_resolved": "26%"}, "mean bond length": {"bar": "missed, with an error in a change of 2.7% among films, against a bar of 2% and 22% for predicting no change", "least_change_taken_as_resolved": "4%"}, "mean coordination number": {"bar": "missed, with an error in a change of 13% (15% among films), against a bar of 10% and 69% for predicting no change", "least_change_taken_as_resolved": "17%"}}}, "atoms_in_the_cell": {"Al": 4, "Hf": 24, "O": 66, "Zr": 6}, "density_g_per_cm3": 8.253, "youngs_modulus_gpa": 146.196, "mean_coordination": 6.235, "mean_bond_length_angstrom": 2.079, "formation_energy_ev_per_atom": -3.67, "static_dielectric_constant": 18.47, "refractive_index": 2.08, "tauc_gap_ev": 5.435, "bulk_modulus_gpa": 150.771, "shear_modulus_gpa": 54.617, "electronic_dielectric_constant": 4.203, "hse06_gap_between_levels_at_gamma_ev": 5.541, "failures": [], "structure_from_the_learned_potential": {"cubic_cell_side_angstrom": 10.652, "positions_angstrom": {"Al": [[9.84, 7.537, 8.461], [3.319, 3.475, 6.729], [7.369, 6.487, 9.874], [3.07, 2.461, 4.118]], "Hf": [[10.376, 0.433, 8.838], [9.332, 2.235, 6.215], [9.199, 9.583, 6.247], [6.5, 7.62, 6.551], [0.109, 7.66, 3.335], [2.104, 1.842, 1.293], [6.76, 1.581, 10.4], [10.645, 4.223, 3.844], [5.194, 9.091, 9.987], [5.494, 7.165, 1.849], [7.456, 4.029, 1.841], [6.258, 3.987, 8.111], [3.583, 7.478, 5.003], [10.196, 0.403, 3.559], [3.113, 1.075, 9.126], [2.256, 10.124, 6.331], [5.732, 4.648, 4.586], [10.106, 6.067, 0.542], [3.727, 4.209, 10.326], [0.792, 4.264, 8.167], [6.412, 1.656, 3.861], [5.957, 0.291, 7.32], [7.227, 9.294, 3.772], [1.625, 8.764, 10.429]], "O": [[10.425, 4.098, 5.983], [5.031, 3.898, 6.486], [8.039, 3.194, 0.001], [5.824, 7.942, 4.604], [10.266, 5.894, 7.824], [2.277, 3.89, 1.227], [0.449, 7.223, 9.802], [5.982, 1.385, 5.752], [8.424, 0.688, 4.738], [3.692, 2.164, 0.117], [0.328, 10.615, 5.668], [5.826, 10.524, 3.293], [2.998, 2.929, 8.393], [3.967, 5.499, 4.26], [5.963, 8.887, 8.089], [2.164, 5.249, 9.401], [4.108, 5.672, 1.1], [5.943, 7.248, 10.49], [1.894, 7.938, 1.512], [7.128, 9.539, 5.999], [5.687, 3.518, 10.035], [10.606, 2.348, 7.847], [0.922, 9.584, 3.149], [8.665, 10.436, 2.362], [4.617, 6.855, 6.656], [2.705, 2.153, 5.765], [4.62, 5.314, 8.744], [3.839, 7.575, 2.958], [10.461, 4.356, 10.057], [9.708, 6.001, 4.413], [3.912, 0.243, 7.265], [6.252, 5.444, 2.699], [7.002, 5.816, 5.634], [7.276, 5.748, 8.298], [7.202, 8.215, 2.102], [8.895, 0.973, 10.221], [8.639, 7.59, 6.871], [8.822, 0.576, 7.41], [2.508, 10.497, 0.584], [0.553, 5.733, 2.246], [4.764, 2.913, 3.843], [7.405, 3.497, 3.918], [6.667, 1.914, 8.344], [1.68, 10.482, 8.408], [1.764, 6.873, 4.192], [10.521, 9.782, 10.481], [2.309, 4.955, 6.876], [9.462, 3.864, 2.114], [9.742, 7.779, 1.607], [0.995, 1.774, 10.104], [3.257, 9.517, 4.649], [2.826, 1.09, 3.012], [2.376, 8.151, 6.677], [5.003, 0.42, 9.471], [6.583, 2.157, 1.753], [8.62, 7.706, 9.752], [6.924, 10.097, 10.609], [9.32, 8.795, 4.349], [4.599, 9.042, 1.24], [10.288, 2.297, 4.366], [1.963, 3.858, 3.709], [0.163, 1.562, 1.944], [8.031, 3.638, 6.823], [3.33, 8.209, 9.396], [10.261, 9.162, 7.924], [8.098, 5.662, 0.604]], "Zr": [[8.675, 9.373, 0.678], [3.033, 9.527, 2.53], [3.171, 6.533, 8.105], [2.658, 5.611, 2.572], [9.917, 2.641, 0.388], [8.918, 5.509, 6.28]]}}, "structure_relaxed_by_dft": {"cubic_cell_side_angstrom": 10.645, "positions_angstrom": {"Al": [[9.842, 7.537, 8.447], [3.331, 3.489, 6.73], [7.362, 6.491, 9.865], [3.069, 2.465, 4.124]], "Hf": [[10.364, 0.438, 8.828], [9.31, 2.238, 6.208], [9.182, 9.585, 6.24], [6.49, 7.611, 6.54], [0.109, 7.647, 3.32], [2.109, 1.839, 1.296], [6.751, 1.568, 10.4], [10.634, 4.219, 3.839], [5.197, 9.078, 9.979], [5.475, 7.163, 1.86], [7.447, 4.021, 1.817], [6.256, 3.996, 8.115], [3.561, 7.453, 5.011], [10.198, 0.401, 3.557], [3.111, 1.075, 9.12], [2.249, 10.104, 6.346], [5.734, 4.646, 4.569], [10.099, 6.065, 0.524], [3.73, 4.207, 10.323], [0.785, 4.259, 8.152], [6.421, 1.651, 3.856], [5.962, 0.29, 7.317], [7.232, 9.275, 3.765], [1.633, 8.765, 10.432]], "O": [[10.406, 4.092, 5.977], [5.04, 3.906, 6.482], [8.04, 3.183, 10.627], [5.826, 7.917, 4.587], [10.264, 5.898, 7.812], [2.274, 3.886, 1.221], [0.465, 7.222, 9.783], [5.981, 1.383, 5.749], [8.421, 0.684, 4.737], [3.697, 2.158, 0.116], [0.33, 10.606, 5.663], [5.826, 10.508, 3.288], [3.026, 2.93, 8.391], [3.966, 5.493, 4.251], [5.971, 8.883, 8.085], [2.154, 5.236, 9.398], [4.099, 5.683, 1.101], [5.94, 7.24, 10.491], [1.88, 7.914, 1.525], [7.115, 9.533, 5.986], [5.702, 3.546, 10.064], [10.606, 2.34, 7.829], [0.933, 9.576, 3.155], [8.66, 10.426, 2.367], [4.608, 6.865, 6.667], [2.708, 2.165, 5.774], [4.615, 5.307, 8.741], [3.825, 7.578, 2.971], [10.454, 4.35, 10.038], [9.697, 6.002, 4.4], [3.907, 0.243, 7.264], [6.246, 5.429, 2.678], [6.995, 5.811, 5.628], [7.263, 5.77, 8.282], [7.197, 8.202, 2.091], [8.884, 0.957, 10.213], [8.635, 7.593, 6.861], [8.799, 0.586, 7.406], [2.501, 10.493, 0.595], [0.543, 5.727, 2.239], [4.766, 2.905, 3.84], [7.407, 3.493, 3.908], [6.637, 1.921, 8.349], [1.678, 10.462, 8.412], [1.75, 6.853, 4.197], [10.519, 9.77, 10.468], [2.308, 4.957, 6.871], [9.459, 3.861, 2.096], [9.736, 7.772, 1.598], [1.002, 1.766, 10.09], [3.255, 9.501, 4.671], [2.816, 1.093, 3.025], [2.355, 8.13, 6.691], [4.998, 0.414, 9.473], [6.578, 2.148, 1.747], [8.627, 7.696, 9.746], [6.92, 10.086, 10.608], [9.324, 8.802, 4.339], [4.585, 9.031, 1.237], [10.268, 2.3, 4.358], [1.957, 3.847, 3.704], [0.166, 1.548, 1.937], [8.021, 3.646, 6.836], [3.334, 8.215, 9.39], [10.254, 9.163, 7.91], [8.098, 5.647, 0.584]], "Zr": [[8.674, 9.37, 0.678], [3.044, 9.53, 2.547], [3.155, 6.534, 8.116], [2.644, 5.618, 2.56], [9.916, 2.636, 0.384], [8.909, 5.515, 6.27]]}}, "run_times": ["melt and quench on the learned potential PET-MAD-S 1.6 (with VASP's single points, to correct its pressure), 6 runs (98 to 103 atoms): 6,088 to 7,564 s each on 4 vCPUs (AMD EPYC).", "r²SCAN+rVV10 relaxation in VASP, 6 runs (98 to 103 atoms): 342 to 672 s each on 16 vCPUs (AMD EPYC, Intel Xeon).", "r²SCAN response to a field in VASP, 4 runs (100 to 103 atoms): 1,540 to 9,271 s each on 16 vCPUs (AMD EPYC).", "r²SCAN+rVV10 force constants in VASP, 4 runs (100 to 103 atoms): 539 to 664 s each on 16 vCPUs (AMD EPYC).", "r²SCAN+rVV10 elastic constants in VASP, 6 runs (98 to 103 atoms): 966 to 1,220 s each on 16 vCPUs (AMD EPYC, Intel Xeon).", "HSE06 levels in VASP, 4 runs (100 to 103 atoms): 178 to 291 s each on 16 vCPUs (AMD EPYC).", "r²SCAN optical spectrum in VASP, 4 runs (100 to 103 atoms): 516 to 1,217 s each on 16 vCPUs (AMD EPYC)."]}